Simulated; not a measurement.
{"formula": "Mg2TiO4", "space_group": "Fd-3m", "property": "point defect", "of": {"defect": "interstitial O"}, "method": {"name": "r²SCAN supercell at one k-point, searched from several starting structures in PBEsol, relaxed in VASP, given its energies by single points in our DFT code, corrected for its size, and set against HSE06's band edges", "program": "VASP 6.6.1 for the supercells' structures, with our DFT code for their energies, our DFT code for the band edges and the permittivity, and pydefect 0.10.1 for the correction", "known_error": "This sort of defect wasn't checked systematically, but donors' levels deeper than 0.1 eV were 0.4 eV from measured ones on average, and anion vacancies' 0.6 eV, and localised holes were up to 0.8 eV too deep; formation energies were 0.5 eV off for Schottky and Frenkel pairs, nearly all in halides, and a like calculation of neutral oxygen vacancies was 0.8 eV off. All those tests but the oxygen vacancies' had VASP's energies for the supercells, and not our DFT code's. The cells weren't relaxed again in our DFT code, which would usually change the energies only slightly. A capture's relaxation and emission peak are more sensitive to that."}, "notes": ["The remaining notes are on the crystal's structure and ground state.", "In a wide-gap oxide of Ti, V, Nb, Ta, Mo or W, the gap in r²SCAN is typically 0 to 15% below the measured edge of absorption, by our tests."], "caution": "Some of these results are doubtful; see the notes after them.", "structure": {"origin_choice": 2, "cell": {"a": 8.378}, "sites": [["Mg", "16c", 0, 0, 0], ["Ti", "8b", 0.375, 0.375, 0.375], ["O", "32e", 0.2482, 0.2482, 0.2482]], "relaxed_in": "r²SCAN", "starting_structure": "a calculated one from the Open Quantum Materials Database"}, "values": {"host_band_gap_eV": 6.3, "stable_charges": [2, 1, 0, -1, -2], "transition_levels": [{"charges": "+2/+1", "above_valence_band_eV": 0.74, "below_conduction_band_eV": 5.56}, {"charges": "+1/0", "above_valence_band_eV": 1.45, "below_conduction_band_eV": 4.85}, {"charges": "0/-1", "above_valence_band_eV": null, "below_conduction_band_eV": null}, {"charges": "-1/-2", "above_valence_band_eV": 3.87, "below_conduction_band_eV": 2.43, "kind": "hole localised at the defect"}], "formation_energy_with_fermi_level_at_valence_band_top_eV": {"+4": 1.68, "+2": 0.92, "+1": 1.66, "0": 3.11, "-1": 6.75, "-2": 10.62}, "formation_energy_with_fermi_level_in_mid_gap_eV": 3.11, "growth_for_these_energies": {"favours_the_defect": "most", "chemical_potentials_from_elements_at_0_K_eV": {"O": -1.1}, "in_equilibrium_with": ["O₂ gas at 1000 K and 1 bar"]}, "opposite_growth": {"chemical_potentials_from_elements_at_0_K_eV": {"O": -4.65}, "in_equilibrium_with": ["solid MgO from the Materials Project", "solid MgTiO₃ from the Materials Project", "solid TiO from the Materials Project"], "adds_to_formation_energy_eV": 3.55}, "unpaired_electrons": {"+2": 2, "+1": 1, "0": 0, "-1": 1, "-2": 0}, "capture_of_a_carrier": {"charge_before": -1, "captures": "electron", "zero_phonon_line_eV": 2.43, "relaxation_energy_eV": 1.31, "mean_phonon_energy_meV": 68, "huang_rhys_factor": 19.4, "classical_barrier_to_nonradiative_capture_eV": 0.24, "emission_peak_if_radiative_eV": 1.11, "emission_width_at_300_K_eV": 0.75}}, "ground_state": {"method": "r²SCAN", "program": "our DFT code", "energy_above_hull_meV_per_atom": 0, "magnetic_order": "none"}, "notes_on_the_results": {"notes": ["Charges from +4 to −2 were calculated, in a supercell of 84 atoms whose images lie 10.3 Å apart. There, at one mean-value k-point, away from Γ, VASP relaxed 26 defect structures with PBEsol, and then, with r²SCAN, the best at each charge that the defect held. A relaxation stops, often at its first step in the second functional, once it is predicted to gain under 4 meV more in the first or 8 meV in the second, and that gain is counted. One that runs out of steps may have up to 50 meV left. The size correction (after Kumagai and Oba) uses a static permittivity of 9.6.", "Aligned by the mean electrostatic potential, HSE06's valence-band top lies 0.76 eV below r²SCAN's, and its conduction-band bottom 0.56 eV above r²SCAN's, whose gap is 4.97 eV with the supercell's settings. Unless it is said below, a deep level stays put while those edges move, so its depth changes by that edge's shift.", "The formation energies and levels are from single points in our DFT code with r²SCAN, at the same k-point, on the structures that VASP relaxed: the perfect cell's and the defect's at charges of +4, +2, +1, 0, −1 and −2, and also as the trapped hole distorts it. The elements' energies are our DFT code's too, as the chemical potentials are. The structures, the spins, the orbitals that decide which states count and the relaxation that follows a capture are VASP's. So are r²SCAN's own gap and band edges above, and the energy by which the perfect crystal traps a carrier, which therefore compares only roughly with the energies here. Any other structure's energy is VASP's, plus the two codes' difference at the nearest of those charges.", "The level (0/−1) isn't settled, since if the localised hole comes out too deep, it comes out too near the valence band. The crossing (0/−2) doesn't depend on that, and lies 3.76 eV above the valence-band top. At the level (−1/−2) the hole is localised on a pair of O that were 2.26 Å apart. Its energy is taken from the orbital that it empties, in the distorted cell with that orbital filled, since r²SCAN would spread it out, and moves with the valence-band top from r²SCAN to HSE06.", "At a charge of −2, it has 2 Ti at 1.89 to 2.06 Å, 2 Mg at 1.98 to 2.15 Å and 1 O at 2.26 Å, and one O atom has moved 1.2 Å away from it. At a charge of 0, it has 1 O at 1.52 Å. At a charge of +1, with one unpaired electron and 63% of the atoms' spin on two O, it has 1 O at 1.38 Å, and one O atom has moved 0.7 Å away from it. At a charge of +2, with two unpaired electrons and 65% of the atoms' spin on two O, it has 1 O at 1.27 Å, and one Ti atom has moved 1.2 Å away from it. At a charge of −1 the defect has the localised hole. It is shared by two O, which close from 2.26 to 2.06 Å and hold 36% of its orbital each.", "At a charge of +4 it or the atoms near it can rearrange, but the best such structure that was found misses being stable by 0.76 eV where it comes nearest: it has 1 O at 1.26 Å, and one Ti atom has moved 1.1 Å away from it.", "From its element at 0 K, whatever else that would form, it costs 1.10 eV less.", "At a charge of −1 the defect can capture an electron from the conduction-band bottom, which frees 2.43 eV. The atoms then move, by 1.8 amu^½ Å in mass-weighted distance, and give 1.31 eV to phonons, so the emission peaks at 1.11 eV. Of that relaxation, 0.37 eV is the correction for the cell's size, mostly for the ions' polarisation beyond it. The motion and its forces are only those within the cell. By the forces that set off that motion, the phonons' mean energy is 68 meV, and so the Huang–Rhys factor is 19. That makes the band 0.70 eV wide at half its height in the cold, and 0.75 eV at 300 K. The two states' parabolas cross 0.24 eV up, which is the classical barrier to capture without light. Any error in HSE06's gap passes into these energies. Stiff modes rule the phonons' mean energy, so the Huang–Rhys factor is a lower bound. The electron is taken from its band's edge, though by this method it first traps itself in this crystal, by 1.04 eV, which would lower the zero-phonon line by as much. In our tests in GaN, this method's emission peaks were 0.15 to 0.9 eV too low.", "By this method a hole also traps itself in the perfect crystal, by 0.57 eV, so no more than the rest of its depth binds it to the defect.", "These numbers aren't settled, and are only for information. Counted from the valence-band top, the runs put the level (0/−1) at 3.64 eV.", "O₂ is taken as no richer than at 1000 K and 1 bar, and all else is at 0 K. With the Fermi level less than 0.99 eV below the conduction-band bottom its energy is below zero, so it would form until it had pushed the Fermi level back.", "The size correction reaches 2.9 eV, so the energy at a charge of +4 is less sure. The level (+2/+1) lies inside r²SCAN's own valence band, and would leave the gap if it moved with that edge to HSE06's. By this method, the last hole at a charge of +2 is bound hardly more deeply, if at all, than one that traps itself in the perfect crystal, which gains 0.57 eV with its self-interaction avoided. So it may belong or pass to the host, and that charge may not be stable. The charge −1 is stable by only 0.12 eV, which is within this method's error, so it may not be stable at all. Each charge's spin was chosen at a k-point that splits degenerate levels, and in PBEsol unless another came close there, so a higher one may be the true one. Only its likeliest places were calculated, so a lower one may have been missed. Only the nearest neighbours are listed, so longer bonds may be left out. In such a compound of Ti, HSE06's gap may be too wide as well as too narrow, and the levels' depths err with it. The edges' error also passes into the formation energies of charged states, and of those with a shallow or localised carrier."]}, "run_times": {"this_property": ["Our DFT code, r²SCAN single point (14 atoms, 4×4×4 k-mesh): 5 s on 4 vCPUs (AMD EPYC).", "Our DFT code, HSE06 single point with band energies (14 atoms, 4×4×4 k-mesh, bands at 1 k-point): 31 s on 16 vCPUs (AMD EPYC).", "Our DFT code, r²SCAN single point with band energies (14 atoms, 5×5×5 k-mesh, bands at 4 k-points): 9 s on 4 vCPUs (AMD EPYC).", "Our DFT code, r²SCAN DFPT Γ-point phonons, permittivity and Born charges with their ground state (14 atoms, 4×4×4 k-mesh, further k-points of its own for the field's response): 22 s on 16 vCPUs (AMD EPYC).", "pydefect, finite-size charge corrections, 35 runs: 1 to 4 s each on 4 vCPUs, summing to 88 s.", "Our DFT code, r²SCAN single point, 8 runs (1 k-point): from 18 s (85 atoms, charged cell) to 46 s (85 atoms, spin-polarised, charged cell) on 4 vCPUs (Intel Xeon), summing to 3.9 min.", "Our DFT code, r²SCAN single point with band energies (14 atoms, 5×5×5 k-mesh, bands at 16 k-points): 6 s on 4 vCPUs (Intel Xeon).", "Its runs, timed or not, include those on the perfect crystal, and any on an element, but not those behind its hull of competing phases."]}}